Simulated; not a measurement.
{"material": "amorphous B₆₀La₂₂Zr₁₈ oxide", "family": "silicate glasses and oxynitrides", "design": {"base": "B", "second": "La", "second_percent": 22, "third": "Zr", "third_percent": 18, "fourth": null, "fourth_percent": 0, "nitrogen": 0}, "nominal_atomic_percent": {"B": 23.17, "La": 8.49, "O": 61.39, "Zr": 6.95}, "method": "One cell of this glass, which learned potentials quenched from the melt and DFT then relaxed. One cell's values scatter about the glass's. Springs kept the hot anions from pairing. So fast a quench leaves more disorder than a real glass has, and the composition may really crystallise or unmix. VASP then calculated the cells in r²SCAN+rVV10 at one k-point, without spin. A cell counts as relaxed if no force is over 0.15 eV/Å. A learned potential proposes how the ions follow a strain or a field, and directions in which it slides are pinned. That can leave one cell's modulus a fifth too high. The moduli are Voigt's averages, an upper bound. Neighbours are counted within 1.32 times the cation's usual distance to its three nearest anions, and their means are over the cations. The mean bond length averages each kind of bond's median. The formation energy is from the elements' crystals and molecules, whose runs had their own cutoff and k-meshes, with no correction. The electrons' responses are plain r²SCAN's. The spectrum is of independent electrons on a finer mesh, with the empty bands raised by HSE06's shift. Tauc's line is fitted where α is 30,000 to 200,000 per cm, and no gap is given where it ends well below the cells' lowest transitions. The index is at 633 nm, from ε∞ in a finite field, with that spectrum's dispersion.", "check_against_measurements": {"summary": "Against measurements on dense films and bulk glasses of oxides and oxynitrides, this method's mean error, and its root-mean-square error in a change, were: density 1% low and 5% (45 cases); Young's modulus 18% low and 21% (29 cases); index 1% high and 3% (34 cases); dielectric constant κ 3% low and 37% (76 cases); Tauc gap 13% low and 23% (31 cases, and 1 with no value). Over amorphous materials of all sorts, they were 1% high and 2% for 50 bond lengths, and 1% high and 13% for 53 coordination numbers. No formation energy or thermal conductivity was compared.", "properties": {"density": {"bar": "met", "least_change_taken_as_resolved": "12%"}, "Young's modulus": {"bar": "missed, with an error in a change of 21% (23% among films), against a bar of 11% and 64% for predicting no change", "least_change_taken_as_resolved": "26%"}, "refractive index": {"bar": "missed, with an error in a change of 4.1% among films, against a bar of 3.5% and 19% for predicting no change", "least_change_taken_as_resolved": "7%"}, "dielectric constant κ": {"bar": "missed, with an error in a change of 37% (45% among films), against a bar of 15% and 90% for predicting no change", "least_change_taken_as_resolved": "57%"}, "Tauc gap": {"bar": "missed, with an error in a change of 23%, against a bar of 9% and 39% for predicting no change", "least_change_taken_as_resolved": "26%"}, "mean bond length": {"bar": "missed, with an error in a change of 2.7% among films, against a bar of 2% and 22% for predicting no change", "least_change_taken_as_resolved": "4%"}, "mean coordination number": {"bar": "missed, with an error in a change of 13% (15% among films), against a bar of 10% and 69% for predicting no change", "least_change_taken_as_resolved": "17%"}}}, "atoms_in_the_cell": {"B": 24, "La": 8, "O": 62, "Zr": 7}, "density_g_per_cm3": 4.236, "youngs_modulus_gpa": 101.25, "mean_coordination": 4.821, "mean_bond_length_angstrom": 1.974, "formation_energy_ev_per_atom": -3.086, "static_dielectric_constant": 11.232, "refractive_index": 1.839, "tauc_gap_ev": 6.011, "bulk_modulus_gpa": 86.368, "shear_modulus_gpa": 38.805, "electronic_dielectric_constant": 3.312, "hse06_gap_between_levels_at_gamma_ev": 5.795, "failures": [], "structure_from_the_learned_potential": {"cubic_cell_side_angstrom": 10.588, "positions_angstrom": {"B": [[5.36, 2.385, 1.404], [2.63, 3.797, 7.23], [5.774, 8.238, 5.639], [8.506, 8.845, 2.818], [0.18, 8.873, 4.176], [2.132, 7.378, 4.593], [3.951, 0.775, 5.757], [3.021, 2.148, 0.237], [1.266, 0.701, 9.294], [4.144, 8.609, 3.506], [2.186, 2.326, 2.659], [10.47, 1.409, 3.298], [5.307, 7.064, 1.553], [3.575, 10.498, 9.69], [3.877, 2.756, 4.244], [5.838, 4.909, 0.755], [7.667, 6.439, 5.239], [6.975, 1.56, 9.545], [10.525, 1.38, 0.831], [1.493, 6.273, 0.943], [8.716, 4.345, 8.53], [8.709, 10.095, 6.941], [7.729, 4.056, 4.316], [10.517, 5.565, 2.733]], "La": [[0.957, 1.21, 5.995], [0.269, 5.604, 6.208], [1.803, 9.443, 1.67], [6.381, 6.605, 8.731], [2.912, 8.46, 7.356], [5.762, 9.862, 1.307], [7.271, 1.212, 4.208], [4.758, 5.796, 4.33]], "O": [[6.035, 3.596, 1.381], [5.667, 7.618, 0.39], [3.567, 9.724, 0.191], [5.095, 4.905, 10.115], [0.124, 8.277, 0.018], [7.712, 2.262, 10.4], [3.191, 3.192, 3.113], [6.68, 7.438, 4.99], [9.788, 3.984, 7.74], [1.859, 3.431, 6.183], [5.262, 0.922, 6.136], [7.458, 5.421, 4.265], [5.808, 8.539, 6.974], [7.216, 5.379, 0.519], [2.864, 7.785, 3.503], [8.035, 3.363, 3.176], [2.466, 3.392, 10.396], [9.689, 1.344, 4.377], [7.711, 0.035, 6.184], [1.952, 4.664, 8.159], [0.839, 7.808, 4.847], [10.139, 0.864, 2.06], [2.735, 1.081, 9.729], [0.75, 6.585, 2.085], [6.585, 0.264, 9.822], [0.921, 9.949, 3.888], [8.613, 6.484, 6.138], [7.579, 9.82, 2.98], [5.187, 5.715, 1.798], [1.352, 10.025, 8.631], [0.919, 5.542, 10.512], [0.751, 7.465, 7.721], [0.762, 1.818, 8.547], [0.477, 0.481, 10.544], [4.632, 8.582, 4.946], [4.314, 10.184, 8.596], [7.479, 3.352, 5.471], [5.167, 7.804, 2.735], [1.085, 2.133, 3.46], [2.749, 6.705, 0.76], [10.269, 2.692, 0.576], [7.425, 4.481, 8.178], [8.705, 7.268, 9.244], [10.033, 9.978, 6.72], [8.432, 8.02, 1.726], [3.919, 3.467, 7.5], [5.602, 5.453, 6.543], [0.13, 5.157, 3.951], [2.284, 1.664, 1.481], [3.448, 1.558, 4.726], [9.19, 4.566, 9.847], [3.923, 6.81, 8.59], [5.811, 1.481, 2.296], [4.895, 3.465, 4.778], [6.593, 1.942, 8.25], [4.434, 2.083, 0.447], [9.53, 5.174, 1.858], [3.001, 10.572, 6.291], [2.671, 6.541, 5.518], [8.247, 9.651, 8.175], [9.498, 8.599, 3.764], [3.921, 9.817, 2.898]], "Zr": [[3.208, 5.418, 9.75], [0.507, 3.648, 9.456], [9.371, 6.806, 0.445], [5.893, 3.562, 6.873], [10.205, 8.718, 8.657], [6.215, 10.476, 7.765], [8.225, 3.715, 1.098]]}}, "structure_relaxed_by_dft": {"cubic_cell_side_angstrom": 10.557, "positions_angstrom": {"B": [[5.368, 2.359, 1.383], [2.634, 3.786, 7.216], [5.771, 8.209, 5.628], [8.447, 8.798, 2.837], [0.163, 8.827, 4.154], [2.132, 7.347, 4.569], [3.938, 0.761, 5.71], [3.013, 2.15, 0.247], [1.242, 0.702, 9.286], [4.149, 8.577, 3.493], [2.16, 2.339, 2.661], [10.397, 1.414, 3.305], [5.258, 7.024, 1.517], [3.581, 10.492, 9.661], [3.865, 2.761, 4.219], [5.818, 4.878, 0.73], [7.674, 6.441, 5.232], [6.979, 1.562, 9.504], [10.462, 1.388, 0.842], [1.472, 6.31, 0.941], [8.682, 4.352, 8.516], [8.68, 10.011, 6.892], [7.733, 4.057, 4.315], [10.495, 5.551, 2.745]], "La": [[0.94, 1.197, 5.985], [0.286, 5.582, 6.195], [1.84, 9.392, 1.647], [6.36, 6.594, 8.691], [2.906, 8.428, 7.327], [5.829, 9.794, 1.308], [7.222, 1.222, 4.22], [4.755, 5.775, 4.296]], "O": [[6.031, 3.578, 1.372], [5.62, 7.583, 0.355], [3.612, 9.722, 0.196], [5.1, 4.858, 10.038], [0.11, 8.231, 0.048], [7.722, 2.263, 10.354], [3.158, 3.227, 3.111], [6.692, 7.439, 4.973], [9.755, 3.989, 7.725], [1.848, 3.415, 6.177], [5.25, 0.907, 6.096], [7.471, 5.424, 4.253], [5.777, 8.498, 6.967], [7.194, 5.382, 0.537], [2.859, 7.766, 3.479], [8.029, 3.354, 3.177], [2.466, 3.401, 10.386], [9.639, 1.345, 4.407], [7.667, 10.505, 6.131], [1.971, 4.667, 8.145], [0.855, 7.796, 4.857], [10.013, 0.913, 2.066], [2.712, 1.083, 9.712], [0.765, 6.574, 2.116], [6.568, 0.269, 9.791], [0.877, 9.915, 3.824], [8.611, 6.477, 6.145], [7.544, 9.784, 3.066], [5.102, 5.674, 1.746], [1.336, 9.996, 8.613], [0.918, 5.529, 10.507], [0.759, 7.42, 7.726], [0.73, 1.82, 8.545], [0.455, 0.472, 10.545], [4.619, 8.53, 4.932], [4.295, 10.181, 8.544], [7.478, 3.359, 5.473], [5.162, 7.751, 2.716], [1.053, 2.131, 3.457], [2.711, 6.799, 0.725], [10.255, 2.709, 0.576], [7.39, 4.472, 8.167], [8.661, 7.251, 9.217], [10.003, 9.888, 6.659], [8.32, 8.036, 1.701], [3.923, 3.444, 7.477], [5.597, 5.455, 6.507], [0.152, 5.111, 3.953], [2.281, 1.661, 1.491], [3.436, 1.552, 4.682], [9.161, 4.593, 9.831], [3.908, 6.791, 8.558], [5.849, 1.448, 2.257], [4.911, 3.444, 4.747], [6.606, 1.936, 8.2], [4.428, 2.072, 0.44], [9.494, 5.185, 1.874], [2.982, 10.525, 6.24], [2.679, 6.491, 5.477], [8.229, 9.626, 8.162], [9.47, 8.488, 3.73], [3.958, 9.791, 2.885]], "Zr": [[3.208, 5.419, 9.748], [0.505, 3.664, 9.433], [9.295, 6.789, 0.459], [5.891, 3.56, 6.864], [10.173, 8.679, 8.641], [6.198, 10.44, 7.742], [8.217, 3.703, 1.11]]}}, "run_times": ["melt and quench on the learned potential PET-MAD-S 1.6 (with VASP's single points, to correct its pressure), 6 runs (101 atoms): 7,396 to 8,033 s each on 4 vCPUs (AMD EPYC).", "r²SCAN+rVV10 relaxation in VASP, 6 runs (101 atoms): 438 to 776 s each on 16 vCPUs (AMD EPYC).", "r²SCAN response to a field in VASP, 4 runs (101 atoms): 2,348 to 2,740 s each on 16 vCPUs (AMD EPYC, Intel Xeon).", "r²SCAN+rVV10 force constants in VASP, 4 runs (101 atoms): 512 to 1,416 s each on 16 vCPUs (AMD EPYC, Intel Xeon).", "r²SCAN+rVV10 elastic constants in VASP, 6 runs (101 atoms): 1,147 to 2,129 s each on 16 vCPUs (AMD EPYC).", "HSE06 levels in VASP, 4 runs (101 atoms): 261 to 343 s each on 16 vCPUs (AMD EPYC).", "r²SCAN optical spectrum in VASP, 4 runs (101 atoms): 812 to 1,924 s each on 16 vCPUs (AMD EPYC, Intel Xeon)."]}